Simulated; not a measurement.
{"formula": "Mg2MnNb2O8", "space_group": "C2/c", "property": "lattice thermal conductivity", "of": {"temperature_K": 600}, "method": {"name": "the phonons' Boltzmann equation with three-phonon, four-phonon and isotope scattering but none by spins, and wave-like tunnelling between branches, on forces from r²SCAN+U", "program": "The DFT code, phono3py 4.13 and FourPhonon 1.3, with our own scripts for the force constants", "known_error": "In our test of r²SCAN near 300 K on 7 crystals with such strongly damped phonons, it was typically a factor of 1.4 from the measured value, and mostly too low. None of those was a metal or a magnet, or held hydrogen."}, "notes": ["The crystal is taken as perfectly ordered, and any mixing of its elements on one kind of site, as in a solid solution, would usually lower the conductivity, and greatly if their masses differ widely.", "The conductivity is a mean over directions, for the perfect lattice as it is at 0 K, whether or not that survives to this temperature.", "The force constants were fitted to the forces in 70 randomly displaced supercells, with Born charges found by perturbation theory with PBEsol+U, on the crystal as relaxed in that, with a U of 3.9 eV on Mn.", "The forces are those of the antiferromagnetic state that was calculated, at 0 K. Heat that the spins carry is left out, and so is their scattering of phonons. That scattering would lower the lattice's part, above all where the spins are disordered. In our test at 300 K, MnF₂, MnO and MnTe, and NiO and Fe₂O₃ with a U, came out at 0.7 to 1.4 times their measured conductivities, but Cr₂O₃ at 3.4 times.", "The strongest bonds set the cubic forces' share, which says little of a loosely held atom.", "The carriers' medians are weighted by the heat that each mode carries, and that of the free path needn't be the product of the other two. These medians follow whichever modes still carry the heat, so more scattering can raise them.", "Branches are counted from the lowest at each wavevector.", "The phonons' mesh has 210 wavevectors, and a listed mode's share of the heat is that of all its equivalent wavevectors together. The modes nearest Γ also stand for the longer waves that the mesh misses, so their shares, and those of the lowest frequencies, depend on the mesh.", "Tunnelling between branches is in the conductivity, and is left out of the shares of the heat and of the medians.", "An element's sites are numbered in the order in which the structure lists them.", "The heat capacity and the diffusivity too are the vibrations' alone.", "Wavevectors q are in the reciprocal axes of the conventional cell.", "The remaining notes are on the crystal's structure and ground state.", "In our tests on oxides of divalent Mn or Ni, the gap in r²SCAN with a U was mostly too narrow, by up to 1.8 eV.", "r²SCAN+U can choose the wrong magnetic order, or give one to a crystal that really has none."], "caution": "Some of these results are doubtful; see the notes after them.", "values": {"conductivity_W_per_m_K": 2.8, "conductivity_by_axis_W_per_m_K": {"a": 2.4, "b": 2.5, "c": 3.4}, "isotopically_pure_conductivity_W_per_m_K": 2.8, "conductivity_in_100_nm_grains_W_per_m_K": 2.5, "conductivity_by_axis_within_one_100_nm_grain_W_per_m_K": {"a": 2.0, "b": 2.3, "c": 3.0}, "frequency_below_which_heat_is_carried_in_100_nm_grains_cm-1": {"50%": 83, "90%": 399}, "percent_of_heat_by_the_lowest_three_branches_in_100_nm_grains": 58, "lattice_thermal_diffusivity_mm2_per_s": 0.83, "isochoric_heat_capacity_MJ_per_m3_K": 3.35, "heat_carriers": {"median_free_path_nm": 10, "median_speed_km_per_s": 3.1, "median_lifetime_ps": 2.9, "percent_of_heat_capacity_that_carries_half_the_heat": 0.69}, "frequency_below_which_heat_is_carried_cm-1": {"50%": 72, "90%": 358}, "percent_of_heat_by_frequency_cm-1": {"0 to 100": 65, "100 to 200": 17, "200 to 300": 6, "300 to 400": 4, "400 to 500": 3, "500 to 600": 2, "over 600": 4}, "percent_of_heat_by_branch": {"1": 22, "2": 25, "3": 18, "4": 3, "5": 4, "6": 2, "7 to 78": 26}, "modes_that_carry_the_most_heat": [{"branch": 3, "at": "q = (1/3, 0, 0)", "equivalent_wavevectors": 2, "frequency_cm-1": 40, "speed_km_per_s": 6.8, "lifetime_ps": 15, "percent_of_heat": 4.9}, {"branch": 3, "at": "q = (0, 0, 1/7)", "equivalent_wavevectors": 2, "frequency_cm-1": 67, "speed_km_per_s": 6.8, "lifetime_ps": 5.0, "percent_of_heat": 3.2}, {"branch": 2, "at": "q = (0, 0, 1/7)", "equivalent_wavevectors": 2, "frequency_cm-1": 37, "speed_km_per_s": 3.8, "lifetime_ps": 14, "percent_of_heat": 2.8}, {"branch": 2, "at": "q = (1/3, 0, 0)", "equivalent_wavevectors": 2, "frequency_cm-1": 20, "speed_km_per_s": 3.5, "lifetime_ps": 32, "percent_of_heat": 2.7}, {"branch": 2, "at": "q = (1/3, 1/5, 0)", "equivalent_wavevectors": 4, "frequency_cm-1": 47, "speed_km_per_s": 3.5, "lifetime_ps": 7.1, "percent_of_heat": 2.4}, {"branch": 2, "at": "q = (0, 1/5, 0)", "equivalent_wavevectors": 2, "frequency_cm-1": 44, "speed_km_per_s": 3.7, "lifetime_ps": 9.0, "percent_of_heat": 2.1}, {"branch": 1, "at": "q = (0, 0, 1/7)", "equivalent_wavevectors": 2, "frequency_cm-1": 31, "speed_km_per_s": 3.3, "lifetime_ps": 14, "percent_of_heat": 2.1}, {"branch": 1, "at": "q = (1/3, 1/5, 0)", "equivalent_wavevectors": 4, "frequency_cm-1": 43, "speed_km_per_s": 3.2, "lifetime_ps": 7.1, "percent_of_heat": 2.0}], "heat_capacity_weighted_anharmonic_linewidth_percent_of_frequency": 4.2, "cubic_forces_at_classical_thermal_displacements_percent_of_harmonic": 21, "four_phonon_percent_of_heat_carrying_phonons_scattering": 12, "tunnelling_percent_of_conductivity": 32}, "structure": {"cell": {"a": 19.225, "b": 5.977, "c": 5.154, "beta": 90.16}, "sites": [["Mg", "8f", 0.2295, 0.14, 0.2531], ["Mn", "4e", 0, 0.1639, 0.25], ["Nb", "8f", 0.1178, 0.3303, 0.759], ["O", "8f", 0.0609, 0.125, 0.9082], ["O", "8f", 0.0729, 0.3944, 0.4275], ["O", "8f", 0.1885, 0.3945, 0.0439], ["O", "8f", 0.1916, 0.1456, 0.6154]], "relaxed_in": "r²SCAN+U (U = 1.7 eV on Mn)", "starting_structure": "a calculated one from the Materials Project"}, "ground_state": {"method": "r²SCAN+U", "program": "dft", "energy_above_hull_meV_per_atom": 4, "magnetic_order": "antiferromagnetic"}, "notes_on_the_results": {"notes": ["The conductivity would be 10% higher without four-phonon scattering, and unchanged in the relaxation-time approximation.", "Our own correction for the longest sound waves, which phono3py's mesh samples poorly, gives 10% of the conductivity.", "The grains' walls are taken to scatter every phonon. The conductivity in grains includes 0.88 W/(m K) of tunnelling, which was calculated again with the walls' scattering added to the modes' widths. The values by axis within one grain include tunnelling.", "Tunnelling isn't calculated again for the mean values without four-phonon scattering and with one isotope of each element, but is held at 0.88 W/(m K).", "By the fitted force constants, the lowest optical mode at Γ is 98 cm⁻¹, moving the atoms mostly along c, with 66% of its kinetic energy on Nb and 24% on O (13% on O2); and the lowest mode of the waves that double the cell, at the zone-boundary point q = (1, 0, 0), is 52 cm⁻¹, moving the atoms mostly along c, with 50% of its kinetic energy on Nb, 26% on O (12% on O1) and 22% on Mn. A mode can be low because its atoms are heavy, so these shares needn't show which atom is held most loosely.", "At 600 K its phonons are strongly damped. Heat then also shifts their frequencies, which is left out, and can change the value by a third or more.", "A separate calculation of its harmonic spectrum, by frozen waves, found no imaginary mode at its own wavevectors."]}, "run_times": {"this_property": ["Drawing of randomly displaced supercells: 3 s on 4 vCPUs (Intel Xeon).", "r²SCAN+U single point, 74 runs (spin-polarised): from 30 s (78 atoms, 4 k-points) to 6.4 min (104 atoms, 4 k-points) on 4 vCPUs, summing to 2.0 h.", "PBEsol+U single point, 2 runs (26 atoms, spin-polarised): 29 s (36 k-points) and 58 s (128 k-points) on 4 vCPUs.", "PBEsol+U relaxation (26 atoms, 36 k-points, spin-polarised, 6 steps): 28 s on 4 vCPUs (AMD EPYC 9R05).", "PBEsol+U single point with band energies, 2 runs (26 atoms, 128 k-points, spin-polarised): 1.8 min (bands at 74 k-points) and 2.1 min (bands at 52 k-points) on 4 vCPUs.", "PBEsol+U DFPT permittivity and Born charges with their ground state (26 atoms, 48 k-points, 96-point k-mesh for the field's response in a reduced basis, spin-polarised): 12 min on 16 vCPUs (AMD EPYC 7R43).", "phono3py and FourPhonon, phonon Boltzmann transport with three-phonon scattering and randomly sampled four-phonon processes, after a fit of force constants to given forces (26 atoms, 210 three-phonon q-points): 8.0 min on 16 vCPUs (Intel Xeon).", "Together these used 14 vCPU-hours."]}}